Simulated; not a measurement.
{"formula": "Mg3InAl", "space_group": "Pnma", "property": "electric field gradients and quadrupole couplings", "method": {"name": "r²SCAN", "program": "dft", "known_error": "In our tests on 74 crystals, 83 quadrupole couplings of various elements lay typically 10% from the measured ones, and within 25% four times in five, though small ones can be far off."}, "notes": ["The gradients are for atoms at rest. Vzz is the tensor's principal value of largest size. A coupling is the size of eQVzz/h, for the isotope's tabulated quadrupole moment Q (Stone, IAEA, INDC(NDS)-0833, 2021). A site's number counts its element's sites in the structure's order.", "Spin–orbit coupling is left out, which can move the gradients at and beside In. In our tests it moved some heavy elements' by next to nothing, and Bi's in Bi₂Se₃ by over half."], "caution": "Some of these results are doubtful; see the notes after them.", "values": {"sites": {"Mg1": {"Vzz_1e21_V_per_m2": -0.18, "asymmetry": 0.95, "isotope": "25Mg", "quadrupole_coupling_size_MHz": 0.882, "highest_NQR_line_MHz": 0.235}, "Mg2": {"Vzz_1e21_V_per_m2": 0.05, "asymmetry": 0.98, "isotope": "25Mg", "quadrupole_coupling_size_MHz": 0.23, "highest_NQR_line_MHz": 0.061}, "Mg3": {"Vzz_1e21_V_per_m2": null}, "In": {"Vzz_1e21_V_per_m2": -2.61, "asymmetry": 0.28, "isotope": "115In", "quadrupole_coupling_size_MHz": 48.8, "highest_NQR_line_MHz": 8.08}, "Al": {"Vzz_1e21_V_per_m2": -0.58, "asymmetry": 0.59, "Vzz_axis": "at 30° to its shortest bond (to Mg)", "isotope": "27Al", "quadrupole_coupling_size_MHz": 2.05, "highest_NQR_line_MHz": 0.58}}}, "structure": {"cell": {"a": 6.229, "b": 4.358, "c": 15.449}, "sites": [["Mg", "4c", 0.1174, 0.25, 0.1445], ["Mg", "4c", 0.1302, 0.25, 0.5477], ["Mg", "4c", 0.1317, 0.25, 0.7549], ["In", "4c", 0.1201, 0.25, 0.3514], ["Al", "4c", 0.1143, 0.25, 0.9522]], "relaxed_in": "r²SCAN", "starting_structure": "a calculated one from the Alexandria database"}, "ground_state": {"method": "r²SCAN", "program": "dft", "energy_above_hull_meV_per_atom": 35, "magnetic_order": "none"}, "notes_on_the_results": {"notes": ["In 10²¹ V/m², Vzz comes out as +0.17 (asymmetry 0.35) at Mg3. That isn't given as a value, since it changes much with the k-points.", "At Al, a coarser mesh of k-points changes the gradient by 8%.", "By Löwdin's projections, Al's p orbital along the axis of Vzz holds 1.14 electrons, and the two across it 0.84 each on average. These counts move charge from anions to cations, so they compare only between sites with like neighbours, and to about 0.03 electron. In our tests such counts followed large changes of a gradient, but not always those of about 10%.", "At Mg1, Mg2 and In, a coarser mesh of k-points may change the gradient by up to a quarter, or by 0.04 × 10²¹ V/m² where it is small.", "Where the asymmetry is near 1, Vzz's sign and axis say little."]}, "run_times": {"this_property": ["r²SCAN single point with electric field gradients, 2 runs (20 atoms): 10 s (216 k-points) and 25 s (462 k-points) on 16 vCPUs (Intel Xeon).", "r²SCAN single point (20 atoms, 216 k-points): 20 s on 16 vCPUs (Intel Xeon).", "Together these used 15 vCPU-minutes."]}}